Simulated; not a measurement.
{"formula": "Cs3PbZn2F9", "space_group": "P-3m1", "property": "orbital make-up of the electronic states", "method": {"name": "r²SCAN, with Löwdin's projections of the states", "program": "our DFT code", "known_error": "In our tests on 61 crystals, our DFT code and VASP agreed within 0.05 eV on a centre and 1 point on a share nine times in ten, but another choice of orbitals often changes a share by 10 to 60% of itself, and typically moves a centre by 0.1 eV, or by 0.3 for an early metal's d and 0.7 for a metal's p."}, "notes": ["Our DFT code projects the states on free atoms' orbitals, made orthogonal by Löwdin's method, and our own script averages over energy, so counts and shares are approximate.", "A shell's centre is the mean energy of the middle 80% of its filled states, over all its element's atoms, and its marks are the means around their 10% and 90% points. Its count includes its share of the bonds, so a formally empty shell has one too.", "What a shell has below the lowest energy that is counted, as in the 2s bands of N, O and F, is left out, so its count can be short.", "In our tests against measurement (in arXiv:1505.05245 and arXiv:2007.11150), r²SCAN put the d states of Zn and Cd 1.6 to 3.2 eV too high.", "Energies are from the valence-band top, and states are counted down to −12 eV, or −17 for Cs 5p, Pb 6s and Zn 3d. A shell may have gaps between its marks, so its centre is a mean and needn't be a level. Weight in a distant band can pull a mark far out, and the centre too.", "The shares of the highest filled and the lowest empty state are means over any states that are degenerate with them. Those within 0.3 eV can differ, since a flatter band nearby can outweigh that state.", "The empty d shell of Cs isn't projected on, so the other atoms' shares take in part of that weight.", "These states are calculated without spin–orbit coupling, which would split Cs 5p and Pb 6p.", "The remaining notes are on the crystal's structure and ground state.", "Without spin–orbit coupling, the gap in r²SCAN of a halide of Tl or Pb is typically about 10% too narrow.", "With spin–orbit coupling a gap in r²SCAN is usually too narrow, so it needn't be nearer the real one than the gap without."], "caution": "Some of these results are doubtful; see the notes after them.", "structure": {"cell": {"a": 6.202, "c": 7.662}, "sites": [["Cs", "1a", 0, 0, 0], ["Cs", "2d", "1/3", "2/3", 0.3271], ["Pb", "1b", 0, 0, 0.5], ["Zn", "2d", "1/3", "2/3", 0.851], ["F", "3e", 0.5, 0, 0], ["F", "6i", 0.1815, 0.8185, 0.6914]], "relaxed_in": "r²SCAN", "starting_structure": "a calculated one from the Alexandria database"}, "values": {"filled_shells": {"Cs 5p": {"electrons_per_atom": 5.9, "centre_eV": -5.96, "lower_mark_eV": -6.4, "upper_mark_eV": -4.0}, "Pb 6s": {"electrons_per_atom": 1.8, "centre_eV": -5.03, "lower_mark_eV": -7.4, "upper_mark_eV": -0.3}, "Pb 6p": {"electrons_per_atom": 0.7, "centre_eV": -4.19, "lower_mark_eV": -6.3, "upper_mark_eV": -1.9}, "Zn 3d": {"electrons_per_atom": 10.0, "centre_eV": -3.9, "lower_mark_eV": -5.1, "upper_mark_eV": -1.9}, "F 2p": {"electrons_per_atom": 5.8, "centre_eV": -2.72, "lower_mark_eV": -5.1, "upper_mark_eV": -1.8}}, "shares_within_0.3_eV_of_the_valence_band_top_percent": {"F 2p": 62, "Pb 6s": 23, "Zn 3d": 12, "the rest": 2}, "shares_within_0.3_eV_of_the_conduction_band_bottom_percent": {"Pb 6p": 32, "F 2p": 5, "the rest": 63}, "shares_of_the_highest_filled_state_percent": {"F 2p": 63, "Pb 6s": 22, "Zn 3d": 15, "the rest": 1}, "shares_of_the_lowest_empty_state_percent": {"Pb 6p": 33, "F 2p": 3, "the rest": 64}}, "ground_state": {"method": "r²SCAN", "program": "our DFT code", "energy_above_hull_meV_per_atom": 17, "magnetic_order": "none"}, "notes_on_the_results": {"notes": ["The highest energy at which Cs 5p holds most of the states is −5.51 eV, with no empty range between that and the next filled states.", "The rest of the states lies in shells that aren't named, such as most elements' outer s, or in no orbital, as between the atoms. At the conduction-band bottom it is so large that the named shells are a poor description. Most metals' empty p shells aren't projected on, so their neighbours' counts and shares take in part of that weight."]}, "run_times": {"this_property": ["Our DFT code, r²SCAN single point with density of states (15 atoms, 100 k-points, 968-point k-mesh for the density of states): 29 s on 16 vCPUs (Intel Xeon)."]}}